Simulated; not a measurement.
{"formula": "Na3PaNp3S8", "space_group": "R-3m", "property": "refractive index and optical absorption", "method": {"name": "r²SCAN by independent particles, moved to HSE06's gap, without excitons, local fields, phonons or spin–orbit coupling", "program": "dft", "known_error": "We have no test on magnets, and in our tests on 54 other crystals with direct gaps over 1.2 eV, it missed the refractive index measured below the gap by 3% on average."}, "notes": ["Spin–orbit coupling, which is left out, splits a partly filled f shell, and may change the gap and this spectrum markedly.", "The onsets share the error of HSE06's gap. We have no test on such magnets, and in our tests on four magnetic dioxides of actinides HSE06 missed the measured gap by 0.3 eV on average.", "The remaining notes are on the crystal's structure and ground state.", "Few compounds of Pa have been made, so a missing competing phase is likelier than usual.", "A partly filled 5f shell has several states in r²SCAN, and a calculation can end in one that is up to 0.1 eV per atom above the lowest, with another gap and another ranking of the magnetic orders.", "The ground state's moments on protactinium and neptunium are the spins alone, without the orbital moments that spin–orbit coupling brings. The real moments on protactinium and neptunium, and their order, may be quite different, or they may vanish.", "r²SCAN puts the filled 5f levels of protactinium and neptunium too high and the empty ones too low, so the real gap may be much wider than r²SCAN's.", "r²SCAN can choose the wrong magnetic order, or give one to a crystal that really has none."], "caution": "Some of these results are doubtful; see the notes after them.", "structure": {"cell": {"a": 8.221, "c": 19.798}, "sites": [["Na", "9d", 0.5, 0, 0.5], ["Pa", "3a", 0, 0, 0], ["Np", "9e", 0.5, 0, 0], ["S", "6c", 0, 0, 0.2563], ["S", "18h", 0.162, 0.838, 0.075]], "relaxed_in": "r²SCAN", "starting_structure": "a calculated one from the Alexandria database"}, "values": {"refractive_index_at_long_wavelengths": 2.42, "electronic_permittivity": 5.85, "refractive_index_at_589_nm": 2.74, "refractive_index_at_589_nm_by_polarisation": {"across c": 3.0, "along c": 2.14}, "birefringence_at_long_wavelengths": 0.432, "birefringence_at_589_nm": 0.86, "abbe_number": null, "onset_of_direct_absorption_at_1_per_μm_eV": 1.58, "onset_above_band_gap_eV": 0.12, "onset_of_direct_absorption_at_10_per_μm_eV": 2.31, "direct_absorption_at_589_nm_per_μm": 8.2, "efficiency_of_an_ideal_solar_cell_0.5_μm_thick_by_direct_absorption_percent": 28.4}, "ground_state": {"method": "r²SCAN", "program": "dft", "energy_above_hull_meV_per_atom": 22, "magnetic_order": "ferromagnetic"}, "notes_on_the_results": {"notes": ["Every transition is moved up by 1.18 eV, which makes the least direct gap 1.47 eV, as in HSE06. That is also its band gap, to within 0.02 eV.", "The transition across r²SCAN's least direct gap, at Γ, is weak: its Kane energy 2|p|²/m is 0.02 eV, as a mean over polarisations (0.00 across c and 0.05 along c). The first transition at that point whose mean Kane energy is 1 eV or more lies 1.79 eV higher.", "The polarisations' onsets lie close together: their spread, from where one reaches 1 per μm to where all do, is 0.03 eV.", "Up to 8 eV, the mean ε₂, smoothed by 0.1 eV, has peaks of 4.9 at 2.8 eV and 6.5 at 5.6 eV.", "Light of 589 nm lies above the direct gap, so the index there is the real part of a complex one, which we haven't tested and which can change fast with the wavelength. The mean index rises by 0.1418 from 656 to 486 nm, for an Abbe number of 12.1, which doesn't count, since the crystal absorbs at or near those wavelengths.", "Sunlight (AM1.5G) offers 30.4 mA/cm² above the band gap of 1.46 eV, of which a film 500 nm thick on a mirror, with no reflection at its front, absorbs 26.5. With only the radiative loss of a perfect absorber with that gap, a film's efficiency would be 28.4%. That is as uncertain as the absorption near the edge.", "The shift exceeds the gap that it corrects, so the strength of the absorption near the edge is uncertain. Where that absorption is strong, the index is uncertain too, even at long wavelengths. In a magnet one shift for all transitions is crude, and those within an ion's own shell, which colour many such crystals, are missing. With Pa and Np, spin–orbit coupling could lower the edge by anything from almost nothing to about 1.2 eV, and no value from this spectrum is corrected for that. If p, d or f levels of Pa and Np form a band edge, spin–orbit coupling mixes them, which can brighten a weak or forbidden transition, though not one that parity forbids. r²SCAN misplaces the f levels of Pa and Np, so the transitions from or to them are unreliable."]}, "run_times": {"this_property": ["HSE06 single point with band energies, 2 runs (15 atoms, 3×3×3 k-mesh, bands at 4 k-points, spin-polarised): 12 to 15 min each on 16 vCPUs (Intel Xeon).", "PBEsol+U single point, 4 runs (15 atoms, 9 k-points, spin-polarised): 2.3 to 5.2 min each on 4 vCPUs (Intel Xeon), summing to 15 min.", "PBEsol+U search for the lowest filling of the orbitals (15 atoms, 9 k-points, spin-polarised, light settings): 4.1 min on 4 vCPUs (Intel Xeon).", "r²SCAN single point with independent-particle optics, stopped by an error (15 atoms, 6×6×6 k-mesh, 118 empty bands, spin-polarised): 3.0 min on 16 vCPUs (Intel Xeon).", "r²SCAN single point with independent-particle optics, 2 runs (15 atoms, 6×6×6 k-mesh, spin-polarised): 16 min (118 empty bands, k·p interpolation between the k-points) and 17 min (1 k-point for the optics, 68 empty bands) on 16 vCPUs (Intel Xeon).", "Together these used 18 vCPU-hours."]}}